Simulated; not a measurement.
{"formula": "Cd(H2PO4)2·2H2O", "space_group": "P2_1/c", "property": "dielectric response", "method": {"name": "r²SCAN perturbation theory for the field, and r²SCAN+rVV10 finite displacements for the vibrations, at 0 K", "program": "dft"}, "notes": ["Any group that turns in the real crystal, and would add to the static permittivity, is held here in one orientation.", "The indices and the reflectance, at normal incidence, hold well below the gap and above the vibrations, and the polarisability is by Clausius and Mossotti's relation. A single permittivity is a mean over directions, and the single index and the reflectance follow from the mean electronic permittivity. The principal indices are listed lowest first, and the birefringence is their spread.", "Tensors have x along a and y in the plane of a and b, and a Born tensor is that of the atom at its site's listed position, with a row for each direction of the field. An element's sites are numbered in the structure's order.", "The listed frequencies are harmonic, at Γ and transverse, with each degenerate set given once. Stability away from Γ wasn't calculated.", "The remaining notes are on the crystal's structure and ground state.", "The gap in r²SCAN+rVV10 is typically 20 to 30% too narrow, by our tests."], "caution": "Some of these results are doubtful; see the notes after them.", "structure": {"cell": {"a": 5.278, "b": 10.446, "c": 8.82, "beta": 125.3}, "sites": [["Cd", "2a", 0, 0, 0], ["H", "4e", 0.1315, 0.2272, 0.5193], ["H", "4e", 0.3702, 0.5792, 0.31], ["H", "4e", 0.3799, 0.0449, 0.7125], ["H", "4e", 0.4272, 0.6058, 0.0808], ["P", "4e", 0.0847, 0.7175, 0.8304], ["O", "4e", 0.043, 0.1765, 0.866], ["O", "4e", 0.1491, 0.6403, 0.3646], ["O", "4e", 0.1587, 0.1784, 0.6278], ["O", "4e", 0.3852, 0.6363, 0.9609], ["O", "4e", 0.5141, 0.0378, 0.2351]], "relaxed_in": "r²SCAN+rVV10", "starting_structure": "a calculated one from the Materials Project"}, "values": {"static_permittivity": 5.61, "electronic_permittivity": 2.47, "ionic_permittivity": 3.13, "refractive_index": 1.57, "principal_refractive_indices": [1.529, 1.584, 1.604], "birefringence": 0.075, "reflectance_below_the_gap": 0.05, "electronic_polarisability_Å3_per_formula_unit": 15.6, "static_permittivity_tensor": [[5.47, 0, -0.01], [0, 5.3, 0], [-0.01, 0, 6.05]], "electronic_permittivity_tensor": [[2.41, 0, -0.11], [0, 2.51, 0], [-0.11, 0, 2.5]], "born_charges_e": [{"site": "Cd", "mean": 2.44, "tensor": [[2.29, -0.02, 0.03], [-0.07, 2.69, 0.09], [-0.1, -0.12, 2.32]]}, {"site": "H1", "mean": 0.85, "tensor": [[0.59, 0.37, -0.51], [0.24, 0.68, -0.48], [-0.41, -0.69, 1.27]]}, {"site": "H2", "mean": 0.71, "tensor": [[1.15, -0.5, -0.3], [-0.58, 0.61, 0.2], [-0.22, 0.15, 0.39]]}, {"site": "H3", "mean": 0.66, "tensor": [[0.48, -0.39, 0.16], [-0.26, 1.04, -0.3], [0.11, -0.32, 0.46]]}, {"site": "H4", "mean": 0.77, "tensor": [[0.45, 0.14, -0.21], [0.23, 0.6, -0.51], [-0.4, -0.45, 1.27]]}, {"site": "P", "mean": 3.36, "tensor": [[3.09, -0.16, -0.34], [-0.1, 3.39, 0.2], [-0.09, 0.07, 3.59]]}, {"site": "O1", "mean": -1.68, "tensor": [[-1.1, -0.11, 0.62], [-0.14, -1.5, 0.29], [0.47, 0.19, -2.43]]}, {"site": "O2", "mean": -1.65, "tensor": [[-1.48, 0.08, 0.25], [0.17, -2.32, 0.28], [0.23, 0.29, -1.14]]}, {"site": "O3", "mean": -1.54, "tensor": [[-1.92, 0.2, 0.44], [0.17, -1.29, 0.35], [0.47, 0.39, -1.42]]}, {"site": "O4", "mean": -1.38, "tensor": [[-1.1, 0.22, -0.14], [0.18, -1.25, 0.59], [-0.17, 0.57, -1.8]]}, {"site": "O5", "mean": -1.32, "tensor": [[-1.31, -0.06, 0.01], [-0.16, -1.3, 0], [0.07, -0.01, -1.35]]}], "infrared_active_frequencies_cm-1": [65, 72, 81, 90, 91, 101, 113, 115, 120, 144, 146, 171, 228, 240, 246, 253, 271, 294, 301, 338, 357, 369, 379, 412, 458, 492, 497, 510, 516, 549, 576, 646, 663, 764, 778, 885, 892, 925, 925, 946, 948, 960, 971, 975, 998, 1037, 1070, 1113, 1124, 1227, 1227, 1252, 1294, 1671, 1671, 2684, 2755, 2972, 3019, 3117, 3161, 3349, 3373], "permittivity_that_each_adds": [0.04, 0.42, 0.0, 0.01, 0.15, 0.16, 0.03, 0.13, 0.21, 0.01, 0.01, 0.19, 0.25, 0.04, 0.0, 0.09, 0.08, 0.05, 0.03, 0.01, 0.06, 0.02, 0.08, 0.0, 0.01, 0.14, 0.0, 0.07, 0.09, 0.01, 0.01, 0.0, 0.01, 0.03, 0.0, 0.01, 0.01, 0.04, 0.01, 0.0, 0.09, 0.01, 0.0, 0.01, 0.0, 0.11, 0.07, 0.02, 0.05, 0.01, 0.0, 0.01, 0.03, 0.0, 0.01, 0.06, 0.02, 0.06, 0.0, 0.02, 0.01, 0.01, 0.01], "other_optical_frequencies_cm-1": [58, 76, 83, 97, 99, 115, 118, 156, 161, 199, 208, 222, 242, 257, 280, 296, 324, 345, 363, 395, 411, 446, 488, 496, 518, 530, 548, 575, 660, 663, 753, 762, 881, 893, 939, 949, 956, 977, 981, 986, 987, 996, 1056, 1106, 1110, 1141, 1227, 1228, 1257, 1330, 1667, 1669, 2686, 2773, 2973, 3006, 3103, 3108, 3350, 3367], "highest_polar_longitudinal_frequency_cm-1": 3393}, "ground_state": {"method": "r²SCAN+rVV10", "program": "dft", "energy_above_hull_meV_per_atom": 0, "magnetic_order": "none"}, "notes_on_the_results": {"notes": ["Light that passes straight through the layers has indices of 1.584 and 1.604, which differ by 0.019.", "For a field straight across the layers the static permittivity is 5.65. Of the 3.13 that the ions add to the mean permittivity, 0.42 comes from the vibration at 72 cm⁻¹ (kinetic energy 63% O and 28% Cd) and 0.25 from that at 228 cm⁻¹ (83% O). The polar vibrations' mean frequency, weighted by what each adds and taken over inverse squares, is 138 cm⁻¹. That leaves out those under 72 cm⁻¹, which together add only 0.04.", "The lowest optical vibration's kinetic energy is 73% O and 25% P, and the highest one's 94% H.", "A proton lies in a short hydrogen bond, which harmonic vibrations describe poorly.", "The structure's symmetry forbids piezoelectricity."], "on_the_method": {"known_error": "In our tests against measurements, in r²SCAN, electronic permittivities of main-group and closed-shell compounds were typically 4% too high (65 crystals), and static ones under 20 were 4% off (85, mostly measured at room temperature), but no tested crystal was molecular or hydrogen-bonded."}}, "run_times": {"this_property": ["r²SCAN+rVV10 finite-difference Γ-point phonons with their ground state (42 atoms, 36 k-points): 19 min on 16 vCPUs (Intel Xeon).", "r²SCAN DFPT permittivity and Born charges with their ground state (42 atoms, 36 k-points, further k-points of its own for the field's response): 30 s on 16 vCPUs (AMD EPYC).", "Together these used 5.1 vCPU-hours."]}}